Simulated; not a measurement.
{"formula": "CuSn4S8", "space_group": "F-43m", "property": "optical response and colour of a metal", "method": {"name": "r²SCAN", "program": "dft", "known_error": "In our tests on 21 metals, its reflectance near 633 nm missed the measured one by 4 percentage points in the median, but by 19 to 28 in copper, TiN and AuAl₂, and in an earlier test by 38 in VN."}, "notes": ["The spectrum is that of independent particles, without local fields or spin–orbit coupling. The free electrons' damping isn't calculated, but taken as 0.1 eV. The transitions between bands are smeared by 0.1 eV, and their lifetimes, which would smooth peaks and dips, are left out.", "A reflectance is a flat surface's at normal incidence, and the colour is that of its mirror reflection in daylight. They and ε are means over polarisations. The film is free-standing and has that mean ε, and the sunlight is AM1.5G. The sphere is far smaller than the wavelength, and a value for a range is a mean over photon energy.", "The lowest plasmon is taken as the first energy at which ε₁ rises through zero with an ε₂ under 2, or under 5 if that zero is sharp. The strongest peak of energy loss can lie far higher."], "values": {"unscreened_plasma_energy_of_free_electrons_eV": 2.62, "lowest_plasmon_eV": 0.91, "interband_onset_eV": null, "width_of_clear_window_above_plasmon_eV": 0.6, "reflectance_percent": {"450 nm": 27, "550 nm": 25, "633 nm": 23, "650 nm": 23}, "permittivity_at_633_nm": {"ε1": 7.4, "ε2": 2.6}, "interband_ε2": {"0.5 eV": 0.74, "0.75 eV": 0.71, "1 eV": 0.04, "1.25 eV": 0.01, "1.5 eV": 0.85, "2 eV": 2.5, "3 eV": 3.5, "5 eV": 10}, "colour_CIELAB": {"L*": 57, "a*": -1, "b*": -3, "C*": 3}, "sunlight_absorbed_by_an_opaque_piece_percent": 73, "daylight_through_a_10_nm_film_percent": 68, "absorption_of_a_small_sphere_in_water_um2_per_um3": {"400 to 700 nm": 5.4, "700 to 1350 nm": 2.0}, "mean_interband_ε2_from_800_to_2500_nm": 0.39}, "structure": {"cell": {"a": 10.497}, "sites": [["Cu", "4a", 0, 0, 0], ["Sn", "16e", 0.3781, 0.3781, 0.3781], ["S", "16e", 0.127, 0.127, 0.127], ["S", "16e", 0.6238, 0.6238, 0.6238]], "relaxed_in": "r²SCAN", "starting_structure": "a calculated one from the Materials Project"}, "ground_state": {"method": "r²SCAN", "program": "dft", "energy_above_hull_meV_per_atom": 22, "magnetic_order": "none"}, "notes_on_the_results": {"notes": ["With the transitions between bands, the lowest plasmon lies at 0.91 eV, where the mean ε₁ rises through zero and ε₂, with the free electrons' part, is 1.0.", "Up to 8 eV, the mean ε₂ of the transitions between bands has a local peak of 13 at 5.9 eV. It is already over 1 at 0.3 eV, the lowest energy that is looked at, so no onset is given. But it falls under 1 higher up. Counting only energies below 5 eV, it stays there longest from 0.36 eV, and that stretch ends at 1.52 eV. It stays under 1 from the plasmon up to 1.52 eV, which is a clear window of 0.60 eV.", "Between 0.5 and 5 eV, a small sphere of it in water absorbs with its most prominent peak at 0.79 eV, where its cross-section for each volume is 42 μm² per μm³ and ε is −3.1 + 1.9i. The sphere's plasmon needs ε₁ near −3.5 and a small ε₂.", "The remaining notes are on the crystal's structure and ground state.", "The ground state's Fermi level lies about 0.6 eV above a gap of about 0.8 eV, with 1 electron between them for every 13 atoms."]}, "run_times": {"this_property": ["r²SCAN single point with independent-particle optics (13 atoms, 6×6×6 k-mesh, 147 bands, k·p interpolation between the k-points): 58 s on 4 vCPUs (AMD EPYC)."]}}